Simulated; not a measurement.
{"series": "on hydroxylated monoclinic HfO₂(-111), with 2.3 terminal OH and 2.3 bridging OH per nm²: a precursor of Si binds at O–H and loses OEt as EtOH", "what_changes": "the rest of the precursor", "about": "These values are gathered from the members' own records, and the series may have further members that aren't given here. A pair of members is compared in the methods that have both. The methods disagree on it if two put it in opposite orders, each by more than any stated margin, and it's otherwise too close to tell if one is within that margin. Signs are counted likewise. A percentage is null where the mean size is within the margin. Agreement between methods doesn't show that they're right.", "quantities": [{"quantity": "the saddle's energy from the gas, in eV"}, {"quantity": "the adsorption energy, in eV", "methods_and_checks": ["Plane-wave PAW DFT on slabs in the DFT code, with no zero-point terms. A learned potential proposed the structures, r²SCAN+rVV10 converged them, and any other method is a single point on those. This sort of step missed our check against measurements. Against 4 measured apparent activation energies, of silanes with silica's OH and of water with Al–CH₃, with zero-point terms added, r²SCAN+rVV10 was off by 0.27 eV on average (31% of their mean size), and too low in 2. On the same structures the error was 0.26 eV (30%) in HSE06-D3(BJ), 0.28 eV (33%) in rev-vdW-DF2, 0.48 eV (56%) in RPBE. Of 5 differences over 0.3 eV between those cases, r²SCAN+rVV10 had the right sign in 3, and was off by 0.45 eV (55%) on average. One reference was measured in supercritical CO₂, and one is our slope through two measured rates. No barrier of a metal precursor, or on a nitride, was checked. As a rough test of energies, one molecule's ligand exchanges in r²SCAN+rVV10 released this share of a whole cycle's measured heat, which includes the film's condensation: 72% for Al₂O₃. RPBE has no dispersion term, so can put a state that dispersion binds, as it does a large adsorbed molecule, far too high. The methods' agreement is therefore also counted without it."], "members": [{"member": "Si(OEt)₄", "note": "Its own record lists a doubt. Its largest rise ends at a product far above its lowest.", "r²SCAN+rVV10": -2.61, "HSE06-D3(BJ)": -2.67, "rev-vdW-DF2": -2.06, "RPBE": 0.66, "ωB97M-V": -2.72}, {"member": "SiMe₃(OEt)", "note": "Its own record lists a doubt. Its barrier is out of a deeper well, in which a ligand has passed to the surface.", "r²SCAN+rVV10": -1.28, "HSE06-D3(BJ)": -1.33, "rev-vdW-DF2": -1.02, "RPBE": 0.49, "ωB97M-V": -1.38}], "agreement": {"margin": 0.03, "all methods but RPBE": {"on_each_member's_sign": {"agree": 2, "disagree": 0}, "on_each_pair's_order": {"agree": 1, "disagree": 0}}, "all methods": {"on_each_member's_sign": {"agree": 0, "disagree": 2}, "on_each_pair's_order": {"agree": 0, "disagree": 1}}, "HSE06-D3(BJ) against r²SCAN+rVV10": {"on_each_member's_sign": {"agree": 2, "disagree": 0}, "on_each_pair's_order": {"agree": 1, "disagree": 0}, "mean_difference": -0.055, "mean_absolute_difference_as_percent_of_the_mean_size": 2.8, "mean_absolute_difference_in_changes_between_members_as_percent_of_their_mean_size": 0.8}, "rev-vdW-DF2 against r²SCAN+rVV10": {"on_each_member's_sign": {"agree": 2, "disagree": 0}, "on_each_pair's_order": {"agree": 1, "disagree": 0}, "mean_difference": 0.405, "mean_absolute_difference_as_percent_of_the_mean_size": 20.8, "mean_absolute_difference_in_changes_between_members_as_percent_of_their_mean_size": 21.8}, "ωB97M-V against r²SCAN+rVV10": {"on_each_member's_sign": {"agree": 2, "disagree": 0}, "on_each_pair's_order": {"agree": 1, "disagree": 0}, "mean_difference": -0.105, "mean_absolute_difference_as_percent_of_the_mean_size": 5.4, "mean_absolute_difference_in_changes_between_members_as_percent_of_their_mean_size": 0.8}, "RPBE against r²SCAN+rVV10": {"on_each_member's_sign": {"agree": 0, "disagree": 2}, "on_each_pair's_order": {"agree": 0, "disagree": 1}, "mean_difference": 2.52, "mean_absolute_difference_as_percent_of_the_mean_size": 129.6, "mean_absolute_difference_in_changes_between_members_as_percent_of_their_mean_size": 112.8}}}, {"quantity": "the reaction energy, in eV", "methods_and_checks": ["Plane-wave PAW DFT on slabs in the DFT code, with no zero-point terms. A learned potential proposed the structures, r²SCAN+rVV10 converged them, and any other method is a single point on those. This sort of step missed our check against measurements. Against 4 measured apparent activation energies, of silanes with silica's OH and of water with Al–CH₃, with zero-point terms added, r²SCAN+rVV10 was off by 0.27 eV on average (31% of their mean size), and too low in 2. On the same structures the error was 0.26 eV (30%) in HSE06-D3(BJ), 0.28 eV (33%) in rev-vdW-DF2, 0.48 eV (56%) in RPBE. Of 5 differences over 0.3 eV between those cases, r²SCAN+rVV10 had the right sign in 3, and was off by 0.45 eV (55%) on average. One reference was measured in supercritical CO₂, and one is our slope through two measured rates. No barrier of a metal precursor, or on a nitride, was checked. As a rough test of energies, one molecule's ligand exchanges in r²SCAN+rVV10 released this share of a whole cycle's measured heat, which includes the film's condensation: 72% for Al₂O₃. RPBE has no dispersion term, so can put a state that dispersion binds, as it does a large adsorbed molecule, far too high. The methods' agreement is therefore also counted without it."], "members": [{"member": "Si(OEt)₄", "note": "Its own record lists a doubt. Its largest rise ends at a product far above its lowest.", "r²SCAN+rVV10": -2.29, "HSE06-D3(BJ)": -2.49, "rev-vdW-DF2": -1.91, "RPBE": -0.34, "ωB97M-V": -2.42}, {"member": "SiMe₃(OEt)", "note": "Its own record lists a doubt. Its barrier is out of a deeper well, in which a ligand has passed to the surface.", "r²SCAN+rVV10": -0.53, "HSE06-D3(BJ)": -0.69, "rev-vdW-DF2": -0.42, "RPBE": 0.23, "ωB97M-V": -0.63}], "agreement": {"margin": 0.03, "all methods but RPBE": {"on_each_member's_sign": {"agree": 2, "disagree": 0}, "on_each_pair's_order": {"agree": 1, "disagree": 0}}, "all methods": {"on_each_member's_sign": {"agree": 1, "disagree": 1}, "on_each_pair's_order": {"agree": 1, "disagree": 0}}, "HSE06-D3(BJ) against r²SCAN+rVV10": {"on_each_member's_sign": {"agree": 2, "disagree": 0}, "on_each_pair's_order": {"agree": 1, "disagree": 0}, "mean_difference": -0.18, "mean_absolute_difference_as_percent_of_the_mean_size": 12.8, "mean_absolute_difference_in_changes_between_members_as_percent_of_their_mean_size": 2.3}, "rev-vdW-DF2 against r²SCAN+rVV10": {"on_each_member's_sign": {"agree": 2, "disagree": 0}, "on_each_pair's_order": {"agree": 1, "disagree": 0}, "mean_difference": 0.245, "mean_absolute_difference_as_percent_of_the_mean_size": 17.4, "mean_absolute_difference_in_changes_between_members_as_percent_of_their_mean_size": 15.3}, "ωB97M-V against r²SCAN+rVV10": {"on_each_member's_sign": {"agree": 2, "disagree": 0}, "on_each_pair's_order": {"agree": 1, "disagree": 0}, "mean_difference": -0.115, "mean_absolute_difference_as_percent_of_the_mean_size": 8.2, "mean_absolute_difference_in_changes_between_members_as_percent_of_their_mean_size": 1.7}, "RPBE against r²SCAN+rVV10": {"on_each_member's_sign": {"agree": 1, "disagree": 1}, "on_each_pair's_order": {"agree": 1, "disagree": 0}, "mean_difference": 1.35, "mean_absolute_difference_as_percent_of_the_mean_size": 96.1, "mean_absolute_difference_in_changes_between_members_as_percent_of_their_mean_size": 67.6}}}]}